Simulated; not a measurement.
{"formula": "ZrVP", "space_group": "P4/nmm", "property": "Bader charges", "method": {"name": "r²SCAN, with Bader's analysis of the density", "program": "our DFT code", "known_error": "In our tests on over 100 crystals, our DFT code's and VASP's mean charges of an element differed by 0.01 e in the median, and by about 0.3 e at most, in perchlorates, where our DFT code's match a calculation with all the electrons."}, "notes": ["A Bader charge is not an oxidation state: in a salt it's usually smaller, and in an alloy it also counts how the atoms share the space.", "Our own script averages the atoms' charges, and gives any maximum of the density on a bond between two like atoms of a non-metal or metalloid to those atoms.", "Electrons between the atoms, as in an electride, count as an atom's unless the density has a maximum there."], "values": {"mean_charges_e": {"Zr": 1.32, "V": 0.63, "P": -1.95}, "mean_basin_volumes_Å3": {"Zr": 14.8, "V": 11.2, "P": 20.1}}, "structure": {"origin_choice": 2, "cell": {"a": 3.622, "c": 7.028}, "sites": [["Zr", "2c", 0.25, 0.25, 0.3563], ["V", "2a", 0.75, 0.25, 0], ["P", "2c", 0.25, 0.25, 0.756]], "relaxed_in": "r²SCAN", "starting_structure": "a calculated one from the Alexandria database"}, "ground_state": {"method": "r²SCAN", "program": "our DFT code", "energy_above_hull_meV_per_atom": 12, "magnetic_order": "none"}, "notes_on_the_results": {"notes": ["The remaining notes are on the crystal's structure and ground state.", "The crystal's relaxation began in space group Pmmn with 6 atoms in the primitive cell, and ended within 0.03 Å of the higher symmetry of space group P4/nmm.", "The crystal lies 12 meV per atom above another structure of this formula, a measured one (COD 1534680) in space group Pnma."]}, "run_times": {"this_property": ["Our DFT code, r²SCAN single point with Bader charges (6 atoms, 968 k-points): 19 s on 4 vCPUs (AMD EPYC)."]}}